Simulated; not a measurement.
{"formula": "Cs3Bi2I6Cl3", "space_group": "P-3m1", "property": "relaxed structure and ground state", "method": {"name": "vdW-DF3-opt2", "program": "VASP 6.6.1", "in_general": "The crystal is relaxed with density functional theory in VASP, a plane-wave PAW code, using vdW-DF3-opt2, a nonlocal van der Waals functional, with spin. DFT starts from a learned potential's guess (PET-MAD or PET-OMat) where that lies near the starting structure, and from the starting structure too where the guess goes far. A few collinear magnetic orders are tried wherever a moment survives, and the relaxation keeps the starting symmetry unless such an order lowers it. All this is at 0 K, for perfectly ordered crystals, without zero-point energy, spin–orbit coupling or a Hubbard U. VASP gives the energies, forces and stresses, and our own optimiser moves the atoms and the cell, with the stress corrected for the finite cutoff.", "caveats": ["Spin–orbit coupling, which is left out, may narrow this gap. In our tests on 266 insulators with bismuth, pooled over methods from PBE and r²SCAN to hybrids and G₀W₀, it took 0.45 eV off the gap in the median, and up to 1.7."]}, "structure": {"cell": {"a": 8.207, "c": 9.923}, "sites": [["Cs", "1a", 0, 0, 0], ["Cs", "2d", "1/3", "2/3", 0.3136], ["Bi", "2d", "1/3", "2/3", 0.8339], ["I", "6i", 0.1616, 0.8384, 0.6679], ["Cl", "3e", 0.5, 0, 0]], "relaxed_in": "vdW-DF3-opt2", "starting_structure": "a calculated one, made by putting other elements into a structure from the Materials Project or the Crystallography Open Database and relaxing it with the learned potential PET-OMat", "before_relaxation": {"space_group": "P-3m1", "cell": {"a": 8.418, "c": 10.367}, "sites": [["Cs", "1a", 0, 0, 0], ["Cs", "2d", "1/3", "2/3", 0.3162], ["Bi", "2d", "1/3", "2/3", 0.8423], ["I", "6i", 0.1659, 0.8341, 0.679], ["Cl", "3e", 0.5, 0, 0]]}}, "values": {"volume_Å3_per_atom": 41.34, "density_g_per_cm3": 4.83, "formation_energy_eV_per_atom": -1.199, "band_gap_eV": 1.85, "least_direct_gap_eV": 1.89, "magnetic_order": "none"}, "notes_on_the_results": {"notes": ["Relaxed Cs₃Bi₂I₆Cl₃: space group P-3m1, 14 atoms in the primitive cell, 41.34 Å³ per atom, 4.83 g/cm³", "Neighbours: Cs1 has 6 I at 4.02 Å and 6 Cl at 4.10 Å [CsI₆Cl₆ cuboctahedron]. Cs2 has 3 Cl at 3.91 Å and 9 I (6 at 4.11 and 3 at 4.28 Å) [CsCl₃I₉ cuboctahedron]. Bi has 3 Cl at 2.89 Å and 3 I at 2.94 Å. I has 1 Bi at 2.94 Å and 4 Cs (1 at 4.02, 2 at 4.11 and 1 at 4.28 Å). Cl has 2 Bi at 2.89 Å (180° apart) and 4 Cs (2 at 3.91 and 2 at 4.10 Å).", "Formation energy: −1.199 eV per atom, from bcc Cs (space group Im-3m), rhombohedral Bi (space group R-3m), solid I₂ (space group Cmce) and Cl₂ molecules.", "Magnetism: no moments survive from a start with parallel spins.", "Band gap (vdW-DF3-opt2): 1.85 eV, indirect, from A to Γ. The least direct gap is 1.89 eV, at Γ. Spin–orbit coupling, which is left out, may narrow this gap. In our tests on 266 insulators with bismuth, pooled over methods from PBE and r²SCAN to hybrids and G₀W₀, it took 0.45 eV off the gap in the median, and up to 1.7."]}, "run_times": {"this_calculation": ["The learned potential PET-MAD, first guess at the structure, which DFT may not use (14 atoms): 13 s on 4 vCPUs (Intel Xeon).", "VASP, vdW-DF3-opt2 single point (14 atoms, 9 k-points, spin-polarised, light settings): 76 s on 16 vCPUs (Intel Xeon).", "The learned potential PET-OMat, finite-difference Hessian to precondition DFT's relaxation, 2 runs (14 atoms): 10 to 11 s each on 4 vCPUs (AMD EPYC).", "VASP, vdW-DF3-opt2 relaxation, 2 runs (14 atoms): 4.4 min (36 k-points, 3 steps) and 6.0 min (9 k-points, 5 steps) on 16 vCPUs.", "VASP, vdW-DF3-opt2 single point with band energies (14 atoms, 18 k-points, bands at 113 k-points): 9.3 min on 16 vCPUs (AMD EPYC).", "Together these used 5.7 vCPU-hours."]}}